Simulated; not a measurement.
{"formula": "Mn4P6N12S", "space_group": "I-43m", "property": "altermagnetism and spin splitting", "method": {"name": "r²SCAN", "program": "dft", "known_error": "Its classing of a given order agreed with a second analysis for all 137 antiferromagnets in our tests, and r²SCAN overstated the largest splitting by 40% in the one metal that we set against photoemission (Yang et al., arXiv:2405.12575)."}, "notes": ["A mean splitting is over a k-mesh with points where symmetry allows no splitting, which in our tests made it typically 5% too low, and can hide most of a small one.", "The remaining notes are on the crystal's structure and ground state.", "r²SCAN can choose the wrong magnetic order, or give one to a crystal that really has none."], "caution": "The crystal's structure or ground state is in some doubt; see the notes after the results.", "values": {"is_altermagnet": true, "largest_spin_moment_within_a_sphere_μB": 4.02, "wave_type": "d", "mean_splitting_in_the_top_1_eV_of_filled_states_eV": 0.071, "mean_splitting_in_the_bottom_1_eV_of_empty_states_eV": 0.025, "largest_splitting_in_those_filled_states_eV": 0.387, "is_clearly_below_other_sorts_of_order": true, "best_other_order_less_best_altermagnet_meV_per_magnetic_atom": 1.7}, "structure": {"cell": {"a": 8.31}, "sites": [["Mn", "8c", 0.1669, 0.1669, 0.1669], ["P", "12d", 0.25, 0.5, 0], ["N", "24g", 0.1424, 0.1424, 0.4182], ["S", "2a", 0, 0, 0]], "relaxed_in": "r²SCAN", "starting_structure": "a guess, made by putting other elements into another crystal's structure, and relaxing or resizing it with learned potentials"}, "ground_state": {"method": "r²SCAN", "program": "dft", "energy_above_hull_meV_per_atom": 0, "magnetic_order": "antiferromagnetic"}, "notes_on_the_results": {"notes": ["In the calculated order, spins are opposed in 2/3 of the Mn–Mn pairs at 3.92 Å and in 2/3 at 4.59 Å. The real crystal's pattern can be another.", "It is an altermagnet, of d-wave type. No translation or inversion takes one spin's atoms to the other's, but a fourfold rotoinversion does. So the two spins' bands are split, with a sign that changes across two surfaces through Γ. Of the orders that were searched, the best that isn't an altermagnet lies 2.7 meV per Mn higher. That compares the best order of each sort on the structure and k-points of the search's rougher runs, and so leaves out what each gains by relaxing. An order that alternates from cell to cell is no altermagnet. For each of the 3 distinct ways to double the cell, the one that is most like this order was also run, with no atom moved from this order's own relaxed structure. The lowest of those, which alternates across the (110) planes, lies 1.7 meV per Mn higher. The energy that is given for the best other order counts the lowest of the doubled cells too.", "The splittings leave out spin–orbit coupling, and are between each band and the same band of the other spin at its k-point. The largest splitting found in the top 1 eV of the filled states is 0.39 eV, between −1.00 and −0.61 eV from the valence top, at N. Bands are paired in order of energy, which understates a splitting where they cross.", "The remaining notes are on the crystal's structure and ground state.", "Without a U, the gap in r²SCAN of a compound with moments on an open d shell can be several times too narrow."]}, "run_times": {"this_property": ["r²SCAN single point (23 atoms, 4×4×4 k-mesh, spin-polarised): 32 s on 4 vCPUs (AMD EPYC).", "r²SCAN single point, 3 runs (46 atoms, 32 k-points, spin-polarised): 19 to 30 s each on 16 vCPUs (AMD EPYC), summing to 71 s.", "Together these used 21 vCPU-minutes."]}}